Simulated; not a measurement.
{"formula": "MgZn3S4", "space_group": "P-43m", "property": "electronic permittivity and Born charges", "method": {"name": "HSE06 perturbation theory, with the ions held, on the structure from r²SCAN", "program": "dft", "known_error": "In our tests of HSE06 on 19 crystals without moments, the electronic permittivity was typically 2% from the measured one, and at worst 35% too low."}, "notes": ["The indices and the reflectance, at normal incidence, hold well below the gap and above the vibrations, and the polarisability is by Clausius and Mossotti's relation.", "Tensors have x along a and y in the plane of a and b, and a Born tensor is that of the atom at its site's listed position, with a row for each direction of the field.", "The structure's stability wasn't tested in HSE06.", "The remaining notes are on the crystal's structure and ground state.", "The gap in r²SCAN is typically 20 to 30% too narrow, by our tests."], "structure": {"cell": {"a": 5.458}, "sites": [["Mg", "1a", 0, 0, 0], ["Zn", "3c", 0, 0.5, 0.5], ["S", "4e", 0.2562, 0.2562, 0.2562]], "relaxed_in": "r²SCAN", "starting_structure": "a calculated one from the Materials Project"}, "values": {"electronic_permittivity": 4.76, "refractive_index": 2.18, "principal_refractive_indices": [2.182, 2.182, 2.182], "birefringence": 0.0, "reflectance_below_the_gap": 0.138, "electronic_polarisability_Å3_per_formula_unit": 21.6, "electronic_permittivity_tensor": [[4.76, 0, 0], [0, 4.76, 0], [0, 0, 4.76]], "born_charges_e": [{"site": "Mg", "mean": 1.91}, {"site": "Zn", "mean": 2.01, "tensor": [[2.26, 0, 0], [0, 1.89, 0], [0, 0, 1.89]]}, {"site": "S", "mean": -1.99, "tensor": [[-1.99, 0.1, 0.1], [0.1, -1.99, 0.1], [0.1, 0.1, -1.99]]}]}, "ground_state": {"method": "r²SCAN", "program": "dft", "energy_above_hull_meV_per_atom": 19, "magnetic_order": "none"}, "run_times": {"this_property": ["HSE06 single point (8 atoms, 32 k-points): 10 s on 16 vCPUs (AMD EPYC).", "HSE06 DFPT permittivity and Born charges with their ground state (8 atoms, 32 k-points, 32-point k-mesh for the field's response in a reduced basis, 384-point k-mesh for the sum of the electric susceptibility, 3×3×3 k-mesh for the exact exchange in that response): 6.5 min on 16 vCPUs (Intel Xeon).", "Together these used 1.8 vCPU-hours."]}}